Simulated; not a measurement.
{"formula": "Sc2O3", "space_group": "R-3c", "property": "phonon spectrum", "method": {"name": "harmonic phonons by finite displacements in r²SCAN", "program": "The DFT code for the forces and phonopy 4.13 for the interpolation, with our own scripts for the force constants and sums", "known_error": "In our tests of r²SCAN on insulators without moments, the highest optical frequency at Γ, without any longitudinal shift, was typically 1.3% from the measured one (91 crystals) and the entropy at 298 K 1.2% (62), with nine in ten within about 6 and 4%, but one soft polar mode was 30% too low."}, "notes": ["The force constants are from frozen waves at 4 distinct wavevectors, on a superlattice that is at least 10 Å across.", "The LO–TO splitting is from Born charges and ε∞ found by perturbation theory with r²SCAN.", "The optical frequencies at Γ are without the shift of the longitudinal modes.", "The sums over the modes are given whether or not the crystal survives to each temperature, and leave out anharmonicity and thermal expansion.", "An instability between the calculated wavevectors could be missed, as could a weak one to a uniform strain.", "The Debye temperature is that of a Debye spectrum with the same mean frequency, and can lie far from the usual one, which rests on the sound waves.", "The dispersion's lines are in the reciprocal axes of the conventional cell, and run from Γ up to the wave that doubles the primitive cell. A point with * is interpolated, which is least sure for the lowest branches, and can make a real mode imaginary. At ζ = 0 the longitudinal modes have their shift for that direction.", "Wavevectors q are in the reciprocal axes of the conventional cell.", "The remaining notes are on the crystal's structure and ground state.", "The gap in r²SCAN is typically 20 to 30% too narrow, by our tests."], "caution": "The crystal's structure or ground state is in some doubt; see the notes after the results.", "structure": {"cell": {"a": 5.333, "c": 14.222}, "sites": [["Sc", "12c", 0, 0, 0.1441], ["O", "18e", 0.2992, 0, 0.25]], "relaxed_in": "r²SCAN", "starting_structure": "a calculated one from the Materials Project"}, "values": {"has_imaginary_modes": false, "highest_frequency_cm-1": 729, "optical_frequencies_at_gamma_cm-1": [209, 265, 265, 274, 274, 282, 295, 309, 309, 314, 314, 342, 342, 366, 402, 408, 408, 442, 442, 456, 473, 488, 488, 528, 528, 595, 649], "highest_longitudinal_frequency_at_gamma_cm-1": 729, "frequencies_at_zone_boundary_cm-1": {"q = (0, 1/2, 1)": [136, 169, 171, 171, 217, 230, 240, 252, 256, 276, 288, 303, 311, 322, 371, 372, 372, 394, 400, 442, 445, 450, 463, 472, 486, 507, 594, 609, 639, 675], "q = (1/2, 0, 1/2)": [147, 147, 153, 153, 197, 197, 274, 274, 292, 292, 316, 316, 332, 332, 354, 354, 384, 384, 410, 410, 436, 436, 459, 459, 495, 495, 605, 605, 678, 678], "q = (0, 0, 3/2)": [158, 158, 158, 158, 193, 193, 278, 278, 299, 299, 299, 299, 360, 360, 360, 360, 375, 375, 417, 417, 417, 417, 506, 506, 506, 506, 557, 557, 684, 684]}, "dispersion_cm-1": {"(ζ, 0, 0)": {"ζ = 0": [0, 0, 0, 209, 265, 265, 274, 274, 282, 295, 309, 309, 314, 342, 342, 366, 370, 402, 408, 442, 442, 456, 473, 481, 488, 528, 528, 595, 649, 729], "ζ = 3/4*": [112, 144, 174, 190, 197, 213, 258, 277, 284, 297, 304, 306, 313, 337, 356, 364, 376, 400, 418, 423, 434, 442, 468, 490, 494, 496, 571, 595, 667, 685], "ζ = 3/2": [136, 169, 171, 171, 217, 230, 240, 252, 256, 276, 288, 303, 311, 322, 371, 372, 372, 394, 400, 442, 445, 450, 463, 472, 486, 507, 594, 609, 639, 675]}, "(ζ, ζ, 0)": {"ζ = 0": [0, 0, 0, 209, 265, 265, 274, 274, 282, 295, 309, 309, 314, 342, 342, 366, 370, 402, 408, 442, 442, 456, 473, 481, 488, 528, 528, 595, 649, 729], "ζ = 1/3*": [135, 157, 158, 170, 197, 207, 238, 271, 271, 293, 298, 318, 326, 351, 357, 364, 388, 388, 404, 410, 427, 445, 454, 467, 486, 498, 605, 615, 660, 672], "ζ = 1/2": [136, 169, 171, 171, 217, 230, 240, 252, 256, 276, 288, 303, 311, 322, 371, 372, 372, 394, 400, 442, 445, 450, 463, 472, 486, 507, 594, 609, 639, 675]}, "(0, 0, ζ)": {"ζ = 0": [0, 0, 0, 209, 265, 265, 274, 274, 282, 309, 309, 314, 314, 342, 342, 366, 397, 402, 408, 408, 442, 442, 473, 488, 488, 528, 528, 595, 649, 706], "ζ = 3/4*": [88, 88, 141, 202, 215, 215, 263, 298, 298, 312, 312, 322, 322, 326, 357, 357, 375, 402, 403, 403, 440, 440, 492, 492, 511, 521, 521, 581, 666, 699], "ζ = 3/2": [158, 158, 158, 158, 193, 193, 278, 278, 299, 299, 299, 299, 360, 360, 360, 360, 375, 375, 417, 417, 417, 417, 506, 506, 506, 506, 557, 557, 684, 684]}}, "density_of_states": {"bin_width_cm-1": 40, "percent_of_modes": [0, 0, 2, 5, 8, 5, 8, 13, 9, 10, 10, 9, 8, 1, 3, 3, 4, 2, 0]}, "mean_frequency_cm-1": 368, "mean_frequency_by_element_cm-1": {"Sc": 286, "O": 423}, "debye_temperature_of_the_mean_frequency_K": 707, "widest_gap_cm-1": 0, "zero_point_energy_meV_per_atom": 68.5, "vibrational_free_energy_meV_per_atom": {"50 K": 68, "100 K": 68, "200 K": 62, "298 K": 49, "600 K": -28, "1000 K": -184}, "vibrational_entropy_J_per_K_mol_atoms": {"50 K": 0.4, "100 K": 2.5, "200 K": 9.5, "298 K": 16.2, "600 K": 31.2, "1000 K": 43.4}, "isochoric_heat_capacity_J_per_K_mol_atoms": {"50 K": 1.2, "100 K": 5.8, "200 K": 14.6, "298 K": 19.0, "600 K": 23.2, "1000 K": 24.3}, "isochoric_specific_heat_at_298_K_J_per_g_K": 0.689, "mean_on_site_force_constant_N_per_m": {"Sc": 257, "O": 186}, "rms_displacement_along_one_axis_at_298_K_Å": {"Sc": 0.063, "O": 0.072}, "rms_displacement_along_one_axis_at_0_K_Å": {"Sc": 0.04, "O": 0.054}, "rms_displacement_by_axis_at_298_K_Å": {"Sc": {"c": 0.065, "perpendicular to c": 0.062}, "O": {"c": 0.075, "perpendicular to c": 0.07}}}, "measured": ["Measured on Sc2O3 (cubic, Ia-3): heat capacity 94 J/(mol K).", "Measured on Sc2O3 (Ia-3): heat capacity 94.55 J/(mol K) (300 K).", "Measured on Sc2O3 (Ia-3): highest zone-centre phonon 669 cm⁻¹ (powder, Raman).", "Measured on Sc2O3 (Ia-3): standard entropy 77 J/(mol K) (298 K).", "Measured on Sc2O3 (Ia-3): standard entropy 77 J/(mol K) (298.15 K, evaluated compilation).", "Measured on Sc2O3 (Ia-3): standard entropy 77 J/(mol K), or 15.4 J/(K·mol of atoms) (298 K)."], "ground_state": {"method": "r²SCAN", "program": "dft", "energy_above_hull_meV_per_atom": 37, "magnetic_order": "none"}, "notes_on_the_results": {"notes": ["The zone's boundary is listed only where a wave doubles the cell. The softest mode there has 76% of its kinetic energy on Sc and 24% on O. Sc moves furthest.", "The spectrum has no gap wider than 6 cm⁻¹.", "The remaining notes are on the crystal's structure and ground state.", "The crystal lies 37 meV per atom above another structure of this formula, a measured one (COD 4501808) in space group Ia-3."]}, "run_times": {"this_property": ["r²SCAN single point, 26 runs: from 15 s (10 atoms, 128 k-points) to 62 s (20 atoms, 64 k-points) on 4 vCPUs, summing to 17 min.", "r²SCAN DFPT permittivity and Born charges with their ground state (10 atoms, 108 k-points, further k-points of its own for the field's response): 6 s on 4 vCPUs (AMD EPYC 9R45).", "phonopy, phonon spectrum and thermal properties from given force constants (10 atoms): 4 s on 4 vCPUs (AMD EPYC).", "phonopy, phonon density of states from given force constants (10 atoms): 3 s on 4 vCPUs (AMD EPYC).", "phonopy, phonon dispersion from given force constants (10 atoms): 2 s on 4 vCPUs (AMD EPYC).", "Together these used 69 vCPU-minutes."]}}